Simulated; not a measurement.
{"formula": "CuB2O4", "space_group": "I-42d", "property": "the electronic and static permittivities, Born charges and optical vibrations at Γ", "method": {"name": "the dielectric response, starting from the crystal as relaxed in r²SCAN", "program": "our DFT code", "run_in": "r²SCAN, with HSE06's ε∞", "as_run": ["Our DFT code calculated the vibrations at Γ and the Born charges in r²SCAN, from the forces and the Berry phases with atoms moved, for the relaxed crystal, in its magnetic order and averaged over that order's domains. Perturbation theory here doesn't take that functional with spin, so the electronic permittivity is HSE06's, on the same structure. In our tests HSE06's electronic permittivity was 5% below the measured one in MnO, and 7 to 25% below PBEsol+U's in four oxides."], "by_quantity": ["birefringence: HSE06, on the structure from r²SCAN, of the electrons alone, at long wavelengths; in size", "electronic permittivity: HSE06, on the structure from r²SCAN", "refractive index: HSE06, on the structure from r²SCAN, of the electrons alone, at long wavelengths"], "in_general": "Perturbation theory gives the electronic permittivity and, except in most magnets, the Born charges. Where it can't take the ground state's functional, another stands in. Harmonic vibrations give the ions' part. Against measurements, r²SCAN's electronic permittivity was typically 5% off (HSE06's 2%), at worst 31% high or 66% low, and the top frequency 3%. Across 120 crystals, r²SCAN's static permittivity was typically 4% off below 20, and 21% above. Our DFT code gives the electrons' response and force constants. A repeat uses VASP. Our own scripts take slopes where runs give only forces or Berry phases, impose symmetry and sum rules, find the modes, and apply Gonze and Lee's formulas."}, "notes": ["Our DFT code calculated the vibrations at Γ and the Born charges in r²SCAN, from the forces and the Berry phases with atoms moved, for the relaxed crystal, in its magnetic order and averaged over that order's domains. Perturbation theory here doesn't take that functional with spin, so the electronic permittivity is HSE06's, on the same structure. In our tests HSE06's electronic permittivity was 5% below the measured one in MnO, and 7 to 25% below PBEsol+U's in four oxides."], "structure": {"cell": {"a": 11.483, "c": 5.626}, "sites": [["Cu", "4a", 0, 0, 0], ["Cu", "8d", 0.4182, 0.25, 0.125], ["B", "8d", 0.9995, 0.25, 0.125], ["B", "16e", 0.1477, 0.6851, 0.4473], ["O", "8d", 0.2528, 0.25, 0.125], ["O", "8d", 0.5837, 0.25, 0.125], ["O", "16e", 0.0697, 0.6588, 0.2448], ["O", "16e", 0.074, 0.1879, 0.2979]], "relaxed_in": "r²SCAN", "starting_structure": "a measured one from the Crystallography Open Database"}, "values": {"electronic_permittivity": "3.15 (in HSE06, on the structure from r²SCAN)", "static_permittivity": 5.9, "refractive_index": "1.774 (in HSE06, on the structure from r²SCAN)", "birefringence": "0.023 (in HSE06, on the structure from r²SCAN)", "lowest_optical_vibration_at_Γ_in_cm⁻¹": "110 (in r²SCAN)", "highest_vibration_at_Γ_without_the_longitudinal_shift_in_cm⁻¹": "1197 (in r²SCAN)", "highest_vibration_at_Γ_with_the_longitudinal_shift_in_cm⁻¹": 1223}, "notes_on_the_results": {"notes": ["Electronic permittivity ε∞, with the ions held: 3.17 in the plane of a and b and 3.09 along c, with a mean of 3.15. Well below the gap and above the vibrations, the mean gives a refractive index of 1.774, and the birefringence is 0.023, with the lower index for a field along c.", "Born charges in e, as means over directions, with their range over an element's sites: Cu +1.91 to +1.93, B +2.47 to +2.50, O −1.77 to −1.65.", "Static permittivity, with the ions free and the cell held: 5.81 in the plane of a and b and 5.98 along c, with a mean of 5.87. Of the 2.72 that the ions add to the mean, 0.31 comes from the vibration at 987 cm⁻¹ (kinetic energy 79% B and 21% O), 0.29 from that at 928 cm⁻¹ (55% O and 45% B) and 0.28 from that at 302 cm⁻¹ (58% O and 35% Cu). The lowest vibration that adds 0.1 or more is at 211 cm⁻¹ (58% O, 30% Cu and 13% B), and adds 0.10. The polar vibrations' mean frequency, weighted by what each adds and taken over inverse squares, is 428 cm⁻¹.", "Optical vibrations at Γ, without the longitudinal shift, run from 110 to 1197 cm⁻¹, and number 123. The lowest one's kinetic energy is 73% Cu and 23% O, and the highest one's 79% B and 21% O. With the field that a long polar wave brings, the highest frequency in any direction is 1223 cm⁻¹, and that vibration's kinetic energy is 67% B and 33% O.", "For comparison, the crystal was relaxed again and calculated wholly in PBEsol, with a U of 7 eV on Cu. Its volume there is 0.3% larger. That gives a mean electronic permittivity of 3.83 and a static one of 6.55, with the lowest vibration at 106 cm⁻¹."]}, "run_times": {"this_calculation": ["Our DFT code, r²SCAN finite-difference Γ-point phonons with their ground state (42 atoms, 81 k-points, spin-polarised): 58 min on 16 vCPUs (AMD EPYC).", "Our DFT code, r²SCAN single point with Berry-phase polarisation, 65 runs (42 atoms, 7×7×7 k-mesh, spin-polarised): 5.8 to 28 min each on 16 vCPUs, summing to 17 h.", "Our DFT code, HSE06 single point (42 atoms, 24 k-points, spin-polarised): 1.9 min on 16 vCPUs (AMD EPYC).", "Our DFT code, HSE06 DFPT permittivity and Born charges with their ground state (42 atoms, 24 k-points, spin-polarised): 48 min on 32 vCPUs (Intel Xeon).", "Our DFT code, PBEsol+U single point, 2 runs (42 atoms, 24 k-points, spin-polarised): 24 to 26 s each on 4 vCPUs (Intel Xeon).", "Our DFT code, PBEsol+U single point (42 atoms, 160 k-points, spin-polarised): 31 s on 16 vCPUs (AMD EPYC).", "Our DFT code, PBEsol+U search for the lowest filling of the orbitals (42 atoms, 3×3×3 k-mesh, spin-polarised, light settings): 48 s on 4 vCPUs (Intel Xeon).", "Our DFT code, PBEsol+U relaxation (42 atoms, 24 k-points, spin-polarised, 4 steps): 13 s on 16 vCPUs (AMD EPYC).", "Our DFT code, PBEsol+U single point with band energies, 2 runs (42 atoms, 160 k-points, spin-polarised): 57 s (bands at 12 k-points) and 72 s (bands at 37 k-points) on 16 vCPUs (Intel Xeon).", "Our DFT code, PBEsol+U DFPT Γ-point phonons, permittivity and Born charges with their ground state (42 atoms, 45 k-points, 96-point k-mesh for the field's response in a reduced basis, spin-polarised): 55 min on 16 vCPUs (AMD EPYC).", "Together these used 337 vCPU-hours."]}}